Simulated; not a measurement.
{"step": "CH3C(CH2)C(CH2)(CH3)O* → dmbd* + O*", "abbreviations": {"dmbd": "2,3-dimethylbutadiene, C6H10"}, "face": "Ru(10-11)", "about": "Part of a network of reactions for the thermal atomic layer deposition of Ru on itself. The slab was cut from the crystal at rev-vdW-DF2's lattice (a = 2.711, c = 4.276 Å), and is 6.5 Å thick, with its lowest 50% of atoms held. In rev-vdW-DF2 its surface energy is 10% above that of the lowest face that was tried, (0001). In rev-vdW-DF2's tests of this slab with Cl, CO and an adatom, a finer k-mesh than the energies' moved an energy of adsorption by up to 0.02 eV (1.0%), a wider cell (where the site was the same) by 0.008 eV (0.4%), and more held layers by 0.09 eV (4.8%), where the percentages are of those energies' mean size.", "method": "Plane-wave PAW DFT in our DFT code. rev-vdW-DF2 made the structures and vibrations, from starts that learned potentials proposed, and r²SCAN+rVV10, optB88-vdW and RPBE are single points on those structures. optB88-vdW is close kin to rev-vdW-DF2, so their agreement shows little, and RPBE has no dispersion, so it binds large fragments too weakly. A star marks what is adsorbed. Each fragment is alone in its cell on a clean face, where a film that grows is crowded and rough. Energies are electronic, with no zero-point energy unless they say so. The slab is Ru56, with its lowest 28 atoms held, in a cell of 0.93 nm² by 25 Å, with a dipole correction. Its k-mesh is 2×2 shifted for structures and 3×3 for energies, which are extrapolated from a Gaussian smearing of 0.2 eV. Each energy had a search for lower electronic states. rev-vdW-DF2's also tested for a magnet, and the other methods have spin only where it found one. Wavenumbers are with the slab held still, so by the reduced mass the stretch of a bond to one of its atoms is too low, by up to about half where that atom is much the lighter. Reactants and products are each at their lowest found, and apart, from runs that aren't among those timed here. Atoms count as bonded within 1.22 times the sum of their covalent radii plus 0.1 Å, and hollows of different stacking aren't told apart.", "search": "The learned potential PET-MAD began 18 scans and 40 guesses with the bonds half made, and refined the lowest, which it also tried at 24 other places. Another learned potential climbed from 32 copies of the lowest tops. DFT tried 3 of the lowest paths, and a lower one may exist. Moves between sites and conformers are taken to be faster than the step. One calculator jumped between all these structures, which is the likely cause of any warning on its trajectory's energy.", "known_errors": ["Against 15 barriers of small molecules on Ru, Rh, Ir and NiAl, derived from measurements (three are those of functionals that match molecular beams, one of them RPBE), the mean absolute error was 0.41 eV (46% of the mean size) in rev-vdW-DF2, 0.50 (55%) in r²SCAN+rVV10, 0.35 (39%) in optB88-vdW and 0.16 (18%) in RPBE. On average rev-vdW-DF2 put the 7 from the gas 0.56 eV (77%) too low, the 5 splittings on the surface 0.29 eV (31%) too low and the 3 recombinations 0.28 eV (22%) too high. In rev-vdW-DF2, 29 differences between them of over 0.2 eV (0.87 on average) were 58% off, and 86% had the right sign. So rev-vdW-DF2 missed our pass mark (0.2 eV and 25%, with differences under 50% off and 85% right in sign). RPBE met it. Trends between faces are barely tested. No measured case had a halogen, a precursor or a large ligand, or was on Mo or a silicide.", "A random 162 steps were searched again on PET-MAD alone, about three times as hard and from another seed. In rev-vdW-DF2 its top was over 0.1 eV lower (about 14% of a typical barrier) in 24, and that much higher in 11. Only 10 of the lower ones were converged saddles that lead to the products, and those were at most 0.5 eV lower.", "As a test of the program alone, VASP made r²SCAN+rVV10 single points on the same structures for 1099 steps of smaller fragments without spin. Its barriers differed from our DFT code's by a mean 0.004 eV (0.6% of their mean size), and by at most 0.03."], "outcome": "The top is a saddle that was converged on DFT's forces, with a negative curvature along its mode. DFT relaxations from its two sides gave the structures before and after it. Those could stop at 0.05 eV/Å, so either may be a shelf and no true minimum.", "top_above_the_reactants_eV": {"rev-vdW-DF2": 0.4, "r²SCAN+rVV10": 0.43, "optB88-vdW": 0.42, "RPBE": 0.52, "range": "0.12 eV, 27% of their mean size (0.03 eV without RPBE)"}, "reaction_energy_eV": {"rev-vdW-DF2": -1.16, "r²SCAN+rVV10": -1.19, "optB88-vdW": -1.14, "RPBE": -1.24, "range": "0.10 eV, 8% of their mean size (0.05 eV without RPBE)", "signs": "agree"}, "rates": {"about": "By transition-state theory, at kT/h over the highest in free energy of the top and the two sides, with no tunnelling, diffusion or count of equivalent paths. Where two fragments meet, a constant is per site, and is to be multiplied by both coverages. The adsorbate's atoms vibrate harmonically on a rigid slab, with imaginary modes and those under 50 cm⁻¹ raised to that, which understates the entropy of what is loosely bound.", "°C": [200, 300, 400], "forward": {"rev-vdW-DF2_zero_point_change_to_the_top_eV": -0.06, "rev-vdW-DF2_prefactor_over_the_top_at_300_°C_per_s": "8.5e+12", "log10_rate_constant_per_s": {"rev-vdW-DF2": [9.3, 10.0, 10.5], "r²SCAN+rVV10": [8.9, 9.7, 10.2], "optB88-vdW": [9.0, 9.8, 10.3], "RPBE": [8.0, 8.9, 9.6], "range": [1.3, 1.1, 0.9], "range_without_RPBE": [0.4, 0.3, 0.3]}}, "backward": {"rev-vdW-DF2_zero_point_change_to_the_top_eV": -0.05, "rev-vdW-DF2_prefactor_over_the_top_at_300_°C_per_s": "3.1e+12", "log10_rate_constant_per_s": {"rev-vdW-DF2": [-3.6, -0.8, 1.2], "r²SCAN+rVV10": [-4.4, -1.4, 0.7], "optB88-vdW": [-3.6, -0.8, 1.2], "RPBE": [-5.8, -2.6, -0.3], "range": [2.2, 1.8, 1.5], "range_without_RPBE": [0.8, 0.6, 0.5]}}}, "in_rev-vdW-DF2": {"apart": {"CH3C(CH2)C(CH2)(CH3)O*": "C to 2 Ru (×2); C to 1 Ru; H to 1 Ru; O to 2 Ru", "dmbd*": "C to 2 Ru (×2); C to 1 Ru (×2)", "O*": "O to 3 Ru"}, "along_the_path": {"before": {"eV_against_the_top_on_the_structures_mesh": -0.38, "parting_C9–O17_Å": 1.49, "bonded": "C to 3 Ru; C to 1 Ru (×2); O to 2 Ru"}, "top": {"eV_against_the_top_on_the_structures_mesh": 0.0, "parting_C9–O17_Å": 1.99, "bonded": "C to 3 Ru; H to 1 Ru; C to 1 Ru (×2); O to 2 Ru"}, "after": {"eV_against_the_top_on_the_structures_mesh": -1.13, "parting_C9–O17_Å": 3.65, "bonded": "C to 2 Ru; H to 1 Ru; C to 1 Ru (×2); O to 3 Ru"}}, "at_the_top": {"bonds_to_the_slab_Å": {"C1–Ru(s)": [2.22, 2.26, 2.35], "H2–Ru(s)": [2.0], "C4–Ru(s)": [2.23], "C10–Ru(s)": [2.15], "O17–Ru(s)": [1.95, 1.97]}, "own_bonds_Å": {"C1–H2": 1.15, "C1–C4": 1.48, "C4–C5": 1.52, "C4–C9": 1.46, "C9–C10": 1.48, "C9–C13": 1.51}, "bader_charge_e": -1.09, "bader_charges_e": {"C1": -0.3, "C4": -0.08, "C5": 0.02, "C9": 0.12, "C10": -0.18, "C13": 0.04, "O17": -0.83}, "work_function_eV": {"clean": 5.2, "with_it": 4.14}, "d_band_centre_of_the_bonded_atoms_when_clean_eV": -1.38, "largest_move_of_a_slab_atom_Å": 0.11, "wavenumbers_cm-1": "352i 105 121 142 199 209 227 280 292 333 338 366 399 442 467 490 507 565 593 655 702 884 921 958 990 1000 1008 1039 1083 1130 1143 1208 1272 1300 1344 1352 1385 1410 1416 1426 1440 2456 2609 2858 2892 2914 2950 2986 2989 3005 3046", "structure_Å": "C1 0.00 0.00 1.60; H2 0.63 -0.89 1.94; H3 0.52 0.92 1.99; C4 -1.41 -0.04 2.05; C5 -1.89 1.19 2.79; H6 -1.61 1.14 3.86; H7 -2.99 1.31 2.73; H8 -1.44 2.11 2.37; C9 -2.02 -1.32 2.40; C10 -1.40 -2.57 1.90; H11 -1.92 -3.45 2.30; H12 -0.34 -2.63 2.24; C13 -2.75 -1.42 3.71; H14 -2.01 -1.43 4.53; H15 -3.44 -0.59 3.88; H16 -3.32 -2.36 3.75; O17 -3.73 -1.29 1.39; Ru(s) -1.32 0.10 -0.18; Ru(s) 0.97 -1.28 0.00; Ru(s) 0.95 1.46 0.02; Ru(s) -1.33 -2.66 -0.25; Ru(s) -4.00 -2.70 0.07; Ru(s) -3.99 0.14 0.06"}}, "run_times": ["a search for a fragment's poses with the learned potential PET-MAD (73 atoms): 614 s on 16 vCPUs (AMD EPYC).", "a search for a step's saddles with the learned potential PET-MAD (73 atoms): 392 s on 16 vCPUs (AMD EPYC).", "rev-vdW-DF2 search for a saddle and its ends in our DFT code, with the learned potential PET-MAD choosing the steps, 2 runs (73 atoms): 333 to 508 s each on 16 vCPUs (Intel Xeon).", "rev-vdW-DF2 relaxation of a slab in our DFT code (56 atoms): 27 s on 16 vCPUs (AMD EPYC).", "rev-vdW-DF2 single point on a slab in our DFT code, with a search for lower electronic states, 3 runs (56 to 73 atoms): 19 to 386 s each on 16 vCPUs (AMD EPYC).", "r²SCAN+rVV10 single point on a slab in our DFT code, with a search for lower electronic states, 2 runs (56 to 73 atoms): 107 to 236 s each on 16 vCPUs (AMD EPYC, Intel Xeon).", "optB88-vdW single point on a slab in our DFT code, with a search for lower electronic states, 2 runs (56 to 73 atoms): 60 to 68 s each on 16 vCPUs (Intel Xeon).", "RPBE single point on a slab in our DFT code, with a search for lower electronic states, 2 runs (56 to 73 atoms): 29 to 131 s each on 16 vCPUs (AMD EPYC, Intel Xeon).", "searches for saddles and their ends with a learned potential, and not DFT (73 atoms): 22 s on one shared H100.", "rev-vdW-DF2 force constants of an adsorbate by finite differences in our DFT code, 3 runs (73 atoms): 406 to 591 s each on 16 vCPUs (AMD EPYC, Intel Xeon)."]}